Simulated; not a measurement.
{"formula": "V5Si3", "space_group": "P6_3/mcm", "property": "Raman spectrum", "method": {"name": "harmonic modes at Γ, from force constants by displacements in r²SCAN", "program": "The DFT code, with our own scripts for the modes and their symmetries", "known_error": "In our tests on 8 metals, half of 23 measured Raman lines were met within 2.1%, but three were 13 to 15% off."}, "notes": ["Only a few kinds of bond are examined in naming a mode's motion, so it may also stretch others.", "The lines' areas aren't calculated.", "Scattering by magnons is left out.", "The k-points can move a metal's low modes far: in our tests a denser mesh raised one by half in one metal, and made a large imaginary one real in another.", "The remaining notes are on the crystal's structure and ground state.", "A real form can lie above another if it is made at high pressure or temperature. DFT can also misrank two forms, as r²SCAN puts rutile above anatase, and hcp Co above bcc.", "r²SCAN can give a metal moments that are too large, or that the real one lacks, and can choose the wrong order."], "caution": "Some of these results are doubtful; see the notes after them.", "structure": {"cell": {"a": 7.106, "c": 4.802}, "sites": [["V", "4d", "1/3", "2/3", 0], ["V", "6g", 0.2463, 0, 0.25], ["Si", "6g", 0.6047, 0, 0.25]], "relaxed_in": "r²SCAN", "starting_structure": "a calculated one from the Materials Project"}, "values": {"lines_allowed_by_symmetry": 10, "strongest_line_cm-1": null, "strongest_line_percent_of_area": null, "strongest_line_efficiency_1e-9_per_cm_per_sr": null, "total_efficiency_1e-9_per_cm_per_sr": null, "lines": [{"frequency_cm-1": 136, "symmetry": "E1g", "kinetic_energy_and_motion": "V 64%, Si 36%"}, {"frequency_cm-1": 188, "symmetry": "A1g", "kinetic_energy_and_motion": "V 88%"}, {"frequency_cm-1": 191, "symmetry": "E2g", "kinetic_energy_and_motion": "V 82%, Si 18%"}, {"frequency_cm-1": 216, "symmetry": "E2g", "kinetic_energy_and_motion": "V 88%"}, {"frequency_cm-1": 243, "symmetry": "E1g", "kinetic_energy_and_motion": "V 80%, Si 20%"}, {"frequency_cm-1": 268, "symmetry": "E2g", "kinetic_energy_and_motion": "V 92%"}, {"frequency_cm-1": 386, "symmetry": "E1g", "kinetic_energy_and_motion": "V 56%, Si 44%; stretches V–Si"}, {"frequency_cm-1": 388, "symmetry": "A1g", "kinetic_energy_and_motion": "Si 88%; stretches V–Si"}, {"frequency_cm-1": 421, "symmetry": "E2g", "kinetic_energy_and_motion": "Si 71%, V 29%; stretches V–Si"}, {"frequency_cm-1": 450, "symmetry": "E2g", "kinetic_energy_and_motion": "Si 91%; stretches V–Si"}], "optical_modes_by_where_symmetry_allows_them": {"Raman": "2A1g + 3E1g + 5E2g", "infrared": "2A2u + 4E1u", "neither Raman nor infrared": "3A2g + B1g + 3B1u + 2B2g + 2B2u + 3E2u"}}, "ground_state": {"method": "r²SCAN", "program": "dft", "energy_above_hull_meV_per_atom": 45, "magnetic_order": "ferrimagnetic", "kind_of_order_is_decided_in_this_method": false}, "notes_on_the_results": {"notes": ["In r²SCAN the crystal has no gap, so any laser would be in resonance.", "A separate calculation of its harmonic spectrum, by frozen waves, found no imaginary mode at its own wavevectors.", "The remaining notes are on the crystal's structure and ground state.", "The crystal lies 45 meV per atom above another structure of this formula, a measured one (COD 1539602) in space group I4/mcm.", "The magnetic order is undecided, since the lowest states are too close to rank with confidence."]}, "run_times": {"this_property": ["r²SCAN finite-difference Γ-point phonons with their ground state (16 atoms, 490 k-points, spin-polarised): 11 min on 16 vCPUs (AMD EPYC)."]}}